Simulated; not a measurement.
{"material": "amorphous Al₄₆Ti₂₄Mg₁₅Si₁₅ oxide", "family": "silicate glasses and oxynitrides", "design": {"base": "Al", "second": "Mg", "second_percent": 15, "third": "Ti", "third_percent": 24, "fourth": "Si", "fourth_percent": 15, "nitrogen": 0}, "nominal_atomic_percent": {"Al": 17.56, "Mg": 5.73, "O": 61.83, "Si": 5.73, "Ti": 9.16}, "method": "The learned potential PET-MAD-S 1.6 cooled 6 melts of about 101 atoms (starting temperature 3000 to 4000 K) at 65 to 88 K/ps, with its pressure corrected to DFT's, to 45% of their starting temperature, and then to 300 K in a few ps. r²SCAN+rVV10 then relaxed each glass's atoms and volume at 0 K. Springs kept the hot anions from pairing. So fast a quench leaves more disorder than a real glass has, and the composition may really crystallise or unmix. VASP then calculated the cells in r²SCAN+rVV10 at one k-point, without spin. A cell counts as relaxed if no force is over 0.15 eV/Å. A learned potential proposes how the ions follow a strain or a field, and directions in which it slides are pinned. That can leave one cell's modulus a fifth too high. The moduli are Voigt's averages, an upper bound. Neighbours are counted within 1.32 times the cation's usual distance to its three nearest anions, and their means are over the cations. The mean bond length averages each kind of bond's median. The formation energy is from the elements' crystals and molecules, whose runs had their own cutoff and k-meshes, with no correction. The electrons' responses are plain r²SCAN's. The spectrum is of independent electrons on a finer mesh, with the empty bands raised by HSE06's shift. Tauc's line is fitted where α is 30,000 to 200,000 per cm, and no gap is given where it ends well below the cells' lowest transitions. The index is at 633 nm, from ε∞ in a finite field, with that spectrum's dispersion.", "check_against_measurements": {"summary": "Against measurements on dense films and bulk glasses of oxides and oxynitrides, this method's mean error, and its root-mean-square error in a change, were: density 1% low and 5% (45 cases); Young's modulus 18% low and 21% (29 cases); index 1% high and 3% (34 cases); dielectric constant κ 3% low and 37% (76 cases); Tauc gap 13% low and 23% (31 cases, and 1 with no value). Over amorphous materials of all sorts, they were 1% high and 2% for 50 bond lengths, and 1% high and 13% for 53 coordination numbers. No formation energy or thermal conductivity was compared.", "properties": {"density": {"bar": "met", "least_change_taken_as_resolved": "12%"}, "Young's modulus": {"bar": "missed, with an error in a change of 21% (23% among films), against a bar of 11% and 64% for predicting no change", "least_change_taken_as_resolved": "26%"}, "refractive index": {"bar": "missed, with an error in a change of 4.1% among films, against a bar of 3.5% and 19% for predicting no change", "least_change_taken_as_resolved": "7%"}, "dielectric constant κ": {"bar": "missed, with an error in a change of 37% (45% among films), against a bar of 15% and 90% for predicting no change", "least_change_taken_as_resolved": "45%"}, "Tauc gap": {"bar": "missed, with an error in a change of 23%, against a bar of 9% and 39% for predicting no change", "least_change_taken_as_resolved": "26%"}, "mean bond length": {"bar": "missed, with an error in a change of 2.7% among films, against a bar of 2% and 22% for predicting no change", "least_change_taken_as_resolved": "4%"}, "mean coordination number": {"bar": "missed, with an error in a change of 13% (15% among films), against a bar of 10% and 69% for predicting no change", "least_change_taken_as_resolved": "17%"}}}, "density_g_per_cm3": {"mean": 3.221, "standard_error": 0.036, "cells": 6}, "youngs_modulus_gpa": {"mean": 125.514, "standard_error": 5.34, "cells": 6}, "refractive_index": {"mean": 1.824, "standard_error": 0.016, "cells": 4}, "static_dielectric_constant": {"mean": 10.766, "standard_error": 0.638, "cells": 4}, "tauc_gap_ev": {"mean": 4.448, "standard_error": 0.103, "cells": 4}, "mean_coordination": {"mean": 4.706, "standard_error": 0.054, "cells": 6}, "mean_bond_length_angstrom": {"mean": 1.857, "standard_error": 0.007, "cells": 6}, "formation_energy_ev_per_atom": {"mean": -3.161, "standard_error": 0.003, "cells": 6}, "reuss_lower_bound_on_youngs_modulus_gpa": 118.693, "neighbours": {"Al": {"O": {"number": 4.443, "median_distance_angstrom": 1.795}}, "Mg": {"O": {"number": 5.0, "median_distance_angstrom": 2.045}}, "O": {"Al": {"number": 1.259, "median_distance_angstrom": 1.795}, "Mg": {"number": 0.468, "median_distance_angstrom": 2.045}, "Si": {"number": 0.377, "median_distance_angstrom": 1.636}, "Ti": {"number": 0.802, "median_distance_angstrom": 1.949}}, "Si": {"O": {"number": 4.029, "median_distance_angstrom": 1.636}}, "Ti": {"O": {"number": 5.455, "median_distance_angstrom": 1.949}}}, "spectrum": {"note": "Near and below the gap it includes the defect states that so fast a quench leaves.", "photon_energy_ev": [3.4, 3.9, 4.4, 4.9, 5.4, 5.9, 6.4, 6.9, 7.4], "epsilon_2": [0.0, 0.001, 0.056, 0.286, 1.015, 1.817, 2.121, 2.137, 2.24]}, "notes_on_the_results": {"remarks": ["HSE06's highest filled and lowest empty levels at Γ, which may be a defect's, lie 4.09, 4.43, 3.75, 4.21 eV apart in the cells. It puts the six levels on each side of the gap 1.30 eV further apart, on average, than r²SCAN does.", "Tauc's line is fitted to the cells' mean r²SCAN spectrum of independent electrons, raised by that much, where α is 30,000 to 200,000 cm⁻¹. α first reaches 10,000 cm⁻¹ at 4.60 eV and 100,000 cm⁻¹ at 5.30 eV.", "The cells' own indices are 1.796, 1.803, 1.864, 1.833, and those cells' mean density is 3.197 g/cm³."]}, "run_times": ["melt and quench on the learned potential PET-MAD-S 1.6 (with VASP's single points, to correct its pressure), 6 runs (97 to 102 atoms): 2,627 to 8,475 s each on 4 vCPUs (AMD EPYC, Intel Xeon).", "r²SCAN+rVV10 relaxation in VASP, 6 runs (97 to 102 atoms): 273 to 610 s each on 16 vCPUs (AMD EPYC, Intel Xeon).", "r²SCAN response to a field in VASP, 4 runs (100 to 102 atoms): 796 to 1,456 s each on 16 vCPUs (AMD EPYC, Intel Xeon).", "r²SCAN+rVV10 force constants in VASP, 4 runs (100 to 102 atoms): 425 to 799 s each on 16 vCPUs (AMD EPYC, Intel Xeon).", "r²SCAN+rVV10 elastic constants in VASP, 6 runs (97 to 102 atoms): 762 to 1,099 s each on 16 vCPUs (AMD EPYC, Intel Xeon).", "HSE06 levels in VASP, 4 runs (100 to 102 atoms): 114 to 202 s each on 16 vCPUs (AMD EPYC, Intel Xeon).", "r²SCAN optical spectrum in VASP, 4 runs (100 to 102 atoms): 466 to 557 s each on 16 vCPUs (AMD EPYC, Intel Xeon)."]}